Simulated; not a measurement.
{"formula": "YbPd2Si", "space_group": "Pnma", "property": "orbital make-up of the electronic states", "method": {"name": "r²SCAN, with Löwdin's projections of the states", "program": "our DFT code", "known_error": "In our tests on 61 crystals, our DFT code and VASP agreed within 0.05 eV on a centre and 1 point on a share nine times in ten, but another choice of orbitals often changes a share by 10 to 60% of itself, and typically moves a centre by 0.1 eV, or by 0.3 for an early metal's d and 0.7 for a metal's p."}, "notes": ["Our DFT code projects the states on free atoms' orbitals, made orthogonal by Löwdin's method, and our own script averages over energy, so counts and shares are approximate.", "A shell's centre is the mean energy of the middle 80% of its filled states, over all its element's atoms, and its marks are the means around their 10% and 90% points. Its count includes its share of the bonds, so a formally empty shell has one too.", "Energies are from the Fermi level, and states are counted down to −12 eV, or −17 for Yb 5d and Si 3p. A shell may have gaps between its marks, so its centre is a mean and needn't be a level. Weight in a distant band can pull a mark far out, and the centre too.", "Densities of states are of both spins, and are converged to about 5%, except beside narrow peaks and in dips. Those at the Fermi level are averaged over about 0.1 eV, so beside a steep edge they take in its tail.", "The rest of the states lies in shells that aren't named, such as most elements' outer s, or in no orbital, as between the atoms. Most metals' empty p shells aren't projected on, so their neighbours' counts and shares take in part of that weight.", "The d shell of Yb is wide enough to take in part of the neighbours' states, so its weight in the filled states and at the Fermi level can be too high.", "These states are calculated without spin–orbit coupling, which would split Yb 4f.", "The remaining notes are on the crystal's structure and ground state.", "r²SCAN binds trivalent Yb too weakly, by about 0.6 eV for each Yb atom beyond its usual error, and divalent YbCl₂ by 0.4, in our tests against measurement. It also puts Yb's filled 4f levels too high, which narrows the gap of a compound of divalent Yb or closes it."], "caution": "The crystal's structure or ground state is in some doubt; see the notes after the results.", "values": {"filled_shells": {"Yb 5d": {"electrons_per_atom": 1.9, "centre_eV": -3.47, "lower_mark_eV": -8.4, "upper_mark_eV": -0.5}, "Yb 4f": {"electrons_per_atom": 13.6, "centre_eV": -0.71, "lower_mark_eV": -1.1, "upper_mark_eV": -0.3}, "Pd 4d": {"electrons_per_atom": 9.3, "centre_eV": -3.51, "lower_mark_eV": -5.2, "upper_mark_eV": -1.9}, "Si 3p": {"electrons_per_atom": 2.9, "centre_eV": -3.49, "lower_mark_eV": -5.8, "upper_mark_eV": -0.6}}, "states_at_the_fermi_level_per_eV_per_atom": 1.39, "mean_states_per_eV_per_atom_in_ranges_from_the_fermi_level": {"−1.5 to 0 eV": 2.65, "−0.3 to 0 eV": 1.1, "0 to 0.3 eV": 0.61, "0 to 1.5 eV": 0.41}, "shares_at_the_fermi_level_percent": {"Yb 4f": 74, "Si 3p": 7, "Yb 5d": 7, "Pd 4d": 7, "the rest": 4}, "states_at_the_fermi_level_per_eV_per_atom_of_its_element": {"Yb 5d": 0.4, "Yb 4f": 4.14, "Pd 4d": 0.2, "Si 3p": 0.4}}, "structure": {"cell": {"a": 7.347, "b": 6.922, "c": 5.464}, "sites": [["Yb", "4c", 0.0255, 0.25, 0.1334], ["Pd", "8d", 0.1728, 0.0529, 0.5996], ["Si", "4c", 0.3758, 0.25, 0.8655]], "relaxed_in": "r²SCAN", "starting_structure": "a measured one from the Crystallography Open Database"}, "ground_state": {"method": "r²SCAN", "program": "our DFT code", "energy_above_hull_meV_per_atom": 0, "magnetic_order": "ferromagnetic", "kind_of_order_is_decided_in_this_method": false}, "notes_on_the_results": {"notes": ["Within 1.5 eV of the Fermi level the density of states, per eV and atom and averaged over about 0.1 eV, is highest (9.58) at −0.80 eV. It stays above half of that from −0.93 to −0.68 eV. Within 1.5 eV of the Fermi level it is lowest (0.28) at +1.30 eV.", "The remaining notes are on the crystal's structure and ground state.", "The magnetic order is undecided, since the lowest states are too close to rank with confidence. DFT often gives a metal weak moments that the real one lacks, so this one's may not be real.", "Spin–orbit coupling takes the ground state's density of states at the Fermi level from 1.39 to 1.71 per eV per atom. So large a change may come from a sharp peak, and is then unreliable.", "Spin–orbit coupling takes the ground state's largest spin moment from 0.37 to 0.24 μB."]}, "run_times": {"this_property": ["Our DFT code, r²SCAN single point with density of states (16 atoms, 175 k-points, 1,080-point k-mesh for the density of states, spin-polarised): 3.5 min on 16 vCPUs (AMD EPYC)."]}}